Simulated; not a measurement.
{"molecule": "NiF3", "what": "The cross section and rate for the ionisation of nickel trifluoride by electrons, with its polarisability, in the gas", "formula": "F3Ni", "about": "Each species is calculated as one molecule in vacuum, in its lowest form found. Molecules are chosen to fill series, and some have never been made.", "series": ["The ions of MF3, in the gas", "The ions of NiFₙ, in the gas"], "method": {"structure": "The lowest form found of the neutral, a quartet, from starts that the learned potential OrbMol-v2 proposed. It was relaxed in ωB97X-D3(BJ), in PySCF.", "cross_section": "The binary-encounter-Bethe (BEB) model of Kim and Rudd (Phys. Rev. A 50, 3954), a formula with no fitted constant, on the binding and kinetic energies of Hartree–Fock orbitals from PySCF 2.15.1. Those are in def2-TZVP. The level with the largest share (72%) of the orbital that ωB97X-D3(BJ)'s ion lacks is moved to ωB97M-V's vertical ionisation energy, as is any that lies above that, and the others keep Hartree–Fock's energies, which are often too deep. The rates depend strongly on those levels, so they're rougher than the peak. It's the total over all the ions that a collision gives, but leaves out excitation followed by autoionisation. Orbitals of like energies are listed together. Atoms beyond Ne have that basis uncontracted, and SBKJC core potentials, after Huo and Kim (Chem. Phys. Lett. 319, 576). Ionisation from those cores is left out.", "on_G₀W₀'s_levels": "The same sum, on ωB97X-D3(BJ)'s orbitals in that basis, with their binding energies from PySCF's G₀W₀ (density-fitted, by analytic continuation), and with no level moved. Each estimates a band of the photoelectron spectrum, without spin–orbit coupling, though beyond about 20 eV a real band often breaks up into satellites. Levels that DFT puts deeper than 40 eV only keep DFT's energies, and are marked so. A level's make-up is Löwdin's, in the free atoms' orbitals. Each spin has levels of its own, which only roughly stand for the ion's multiplets.", "dipole_and_polarisability": "ωB97M-V without its VV10 term, in PySCF, with all electrons in x2c-TZVPPall and diffuse functions. The polarisability is the electronic part alone, from the dipole in small static fields."}, "checks_against_measurements": ["On 1 measured peak cross section of a transition metal's compound, BEB on Hartree–Fock's levels is off by 0.30 Å² (2.0%), but that is too few to judge. BEB on G₀W₀'s levels is off by 9.7%.", "The rates, and the cross sections away from the peak, aren't checked.", "On 23 measured first photoelectron bands of transition metals' compounds (mostly closed shells), G₀W₀ is off by a mean of 0.25 eV (2.6%) and at most 0.7 eV, which passes the limit of 5% that was set beforehand. Their deeper levels aren't checked.", "On 16 measured polarisabilities (of hydrides, halides, three metallocenes and OsO4), ωB97M-V is off by a mean of 0.31 Å³ (3.6%), which passes the limit of 6% that was set beforehand, as do its trends. It had no case like this one, so this counts as unchecked."], "doubts": ["Some of these results are doubtful; see the notes after them."], "vertical_ionisation_energy_eV": {"ωB97M-V": 13.65, "PBE0-D3(BJ)": 13.34, "B2GP-PLYP-D3(BJ)": 14.34, "CCSD(T)": 14.2}, "Hartree–Fock_orbitals_[binding_eV,kinetic_eV,electrons]": [[16.5, 83.9, 1], [17.2, 96.6, 2, "moved to the ionisation energy"], [17.3, 103.4, 2], [17.5, 90.0, 3], [17.7, 78.3, 3], [18.1, 80.0, 1], [18.5, 88.2, 3], [18.7, 81.6, 1], [19.1, 78.2, 1], [19.7, 82.2, 1], [25.0, 244.2, 2], [28.0, 258.6, 2], [29.0, 258.3, 1], [30.1, 259.5, 2], [42.5, 105.8, 5], [43.2, 105.3, 1], [91.9, 126.3, 2], [94.1, 127.3, 1], [101.6, 128.8, 1], [103.8, 130.4, 2], [139.8, 66.7, 1], [148.6, 67.9, 1], [715.3, 1013.4, 6]], "BEB_cross_section_Å²": {"15 eV": 0.0405, "20 eV": 0.487, "30 eV": 2.06, "50 eV": 3.96, "70 eV": 4.87, "100 eV": 5.37, "200 eV": 5.21, "500 eV": 3.66, "1000 eV": 2.41}, "its_peak": {"eV": 128, "Å²": 5.48}, "BEB_rate_coefficient_for_Maxwellian_electrons_m³_per_s": {"kT = 2 eV": {"with_the_methods'_highest_and_lowest_ionisation_energies": [7.6e-18, 1.5e-17]}, "kT = 3 eV": {"with_the_methods'_highest_and_lowest_ionisation_energies": [1.5e-16, 2.2e-16]}, "kT = 5 eV": {"with_the_methods'_highest_and_lowest_ionisation_energies": [2.1e-15, 2.5e-15]}, "kT = 10 eV": {"with_the_methods'_highest_and_lowest_ionisation_energies": [1.9e-14, 2.1e-14]}}, "on_G₀W₀'s_levels": {"G₀W₀_levels_[binding_eV,kinetic_eV,electrons,make-up]": [[14.2, 130.6, 2, "79% F 2p"], [14.3, 94.7, 1, "96% F 2p"], [14.3, 141.6, 2, "82% F 2p"], [14.9, 116.5, 2, "89% F 2p"], [15.2, 80.1, 2, "98% F 2p"], [15.4, 84.8, 2, "99% F 2p"], [15.9, 81.8, 1, "98% F 2p"], [16.3, 84.8, 2, "97% F 2p"], [16.4, 98.3, 1, "75% F 2p"], [16.6, 125.0, 3, "63% F 2p, 31% Ni 3d"], [17.2, 192.2, 2, "73% Ni 3d, 26% F 2p"], [18.6, 222.4, 2, "86% Ni 3d"], [19.7, 218.2, 3, "80% Ni 3d"], [36.3, 107.4, 4, "95% F 2s"], [36.9, 107.8, 2, "94% F 2s"], [79.0, 125.6, 3, "100% Ni 3p", "DFT's"], [82.8, 127.5, 3, "100% Ni 3p", "DFT's"], [120.1, 66.1, 1, "99% Ni 3s", "DFT's"], [123.7, 66.8, 1, "99% Ni 3s", "DFT's"], [674.1, 1012.9, 6, "100% F 1s", "DFT's"]], "BEB_cross_section_Å²": {"15 eV": 0.0423, "20 eV": 0.989, "30 eV": 2.93, "50 eV": 5.08, "70 eV": 6.07, "100 eV": 6.63, "200 eV": 6.4, "500 eV": 4.5, "1000 eV": 2.96}, "its_peak": {"eV": 127, "Å²": 6.73}, "BEB_rate_coefficient_for_Maxwellian_electrons_m³_per_s": {"kT = 2 eV": 1.9e-17, "kT = 3 eV": 3.2e-16, "kT = 5 eV": 3.6e-15, "kT = 10 eV": 2.8e-14}, "agreement": "Its first level, at 14.09 eV, is 3% above ωB97M-V's vertical ionisation energy without its spin–orbit shift. Its peak is 23% above that on Hartree–Fock's levels, and its rate at kT = 3 eV is 85% above theirs."}, "in_ωB97M-V": {"dipole_moment_D": 0.28, "mean_polarisability_Å³": 4.89}, "atoms_in_ωB97X-D3(BJ)_Å": "Ni 0.000 0.000 0.000; F 0.345 1.029 -1.325; F 1.183 -0.343 1.205; F -1.546 -0.730 0.216", "notes_on_the_results": {"doubts": ["Hartree–Fock's electronic state is only partly like DFT's, so the sum on its levels is rougher than usual.", "ωB97M-V is 0.55 eV from CCSD(T) for the vertical ionisation energy, so the main value is unsure.", "The double hybrid lies 0.69 eV outside the other functionals' range for the vertical ionisation energy. Either side may be wrong, as where one determinant describes a species badly.", "In B2GP-PLYP-D3(BJ), NiF3 slid away from the electronic state that it started in.", "In B2GP-PLYP-D3(BJ) and CCSD(T), NiF3⁺ at the neutral's structure slid away from the electronic state that it started in.", "The lowest state of NiF3⁺ at the neutral's structure differs from the neutral's by more than one electron's orbital, so a spectrum's first strong band may be another's."]}, "run_times": ["ωB97X-D3(BJ) relaxations of a neutral species, with its vibrations, and its single points in four functionals and with spin–orbit coupling, and its ions at that structure, its Hartree–Fock orbitals and its dipole in small fields, in PySCF (4 atoms): 1,157 s on 4 vCPUs (AMD EPYC).", "ωB97X-D3(BJ) single points of a neutral and its cation, with the neutral's Hartree–Fock orbitals and G0W0 levels, in PySCF (4 atoms): 112 s on 4 vCPUs (AMD EPYC)."]}